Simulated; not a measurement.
{"formula": "ZrTaAl6", "space_group": "P4/mmm", "property": "relaxed structure and formation energy", "method": {"name": "r²SCAN", "program": "dft", "known_error": "On alloys and other crystals with few anions or none in our tests, it missed measured formation enthalpies by 0.05 eV per atom and volumes by 1.5% on average. Its competing phases and elements may have used any of our builds. Put on one zero, their energies agreed within 0.13 meV per atom in nine of ten, but about one magnetic run in fifty ended in another state."}, "notes": ["A learned potential took the relaxation's first steps, and DFT finished it. No distortion of lower symmetry was looked for, except any that an order of spins or orbitals brings, so the crystal may be unstable against one.", "The values with spin–orbit coupling rest on a further run, with no atom moved. All the others leave it out.", "The hull is built from a list of measured and predicted phases of these elements, in the same method. Most of those were relaxed by a learned potential and then loosely by DFT, which in a few left the potential's cell as it was.", "In our tests the cohesive energies of 22 transition metals missed by 0.4 eV per atom on average, and a compound carries its elements' errors in proportion.", "The states at the Fermi level are averaged over about 0.1 eV.", "A label such as Al1 counts that element's sites, in the structure's order.", "The formation energy is relative to ω-Zr (lower in r²SCAN than its usual form), bcc Ta and fcc Al.", "Our list of phases has no other structure of this formula, so none was compared."], "values": {"formation_energy_eV_per_atom": -0.431, "energy_above_hull_meV_per_atom": 16, "cohesive_energy_eV_per_atom": 4.83, "band_gap_eV": 0.0, "states_at_fermi_level_per_eV_per_atom": 0.2, "unenhanced_sommerfeld_coefficient_mJ_per_K2_per_mol_of_atoms": 0.47, "density_g_per_cm3": 5.45, "volume_Å3_per_atom": 16.52, "magnetic_order": "none", "formation_energy_with_spin_orbit_eV_per_atom": -0.429, "band_gap_with_spin_orbit_eV": 0.0, "states_at_fermi_level_with_spin_orbit_per_eV_per_atom": 0.2, "dimensions_of_bonding": 3, "is_polar": false, "nearest_neighbours_Å": {"Al–Al": 2.75, "Ta–Al": 2.75, "Zr–Al": 2.75}, "neighbours": {"Zr": "12 Al (4 at 2.75 and 8 at 2.97 Å) [cuboctahedron]", "Ta": "12 Al (4 at 2.75 and 8 at 2.88 Å) [cuboctahedron]", "Al1": "4 Ta at 2.75 Å and 8 Al at 2.88 Å [cuboctahedron]", "Al2": "4 Zr at 2.75 Å and 8 Al at 2.97 Å [cuboctahedron]", "Al3": "8 Al (4 at 2.75, 2 at 2.88 and 2 at 2.97 Å), 2 Ta at 2.88 Å and 2 Zr at 2.97 Å [cuboctahedron]"}, "shortest_distances_of_other_pairs_Å": {"Zr–Zr": 3.88, "Ta–Ta": 3.88}, "lowest_mixture_of_other_formulas": [{"formula": "TaAl3", "space_group": "I4/mmm", "share_of_atoms": 0.5, "formation_energy_eV_per_atom": -0.369, "structure_is_from": "the Materials Project"}, {"formula": "ZrAl3", "space_group": "I4/mmm", "share_of_atoms": 0.5, "formation_energy_eV_per_atom": -0.525, "structure_is_from": "the Materials Project"}], "energy_above_that_mixture_meV_per_atom": 16}, "structure": {"cell": {"a": 3.883, "c": 8.766}, "sites": [["Zr", "1a", 0, 0, 0], ["Ta", "1d", 0.5, 0.5, 0.5], ["Al", "1b", 0, 0, 0.5], ["Al", "1c", 0.5, 0.5, 0], ["Al", "4i", 0, 0.5, 0.2572]], "relaxed_in": "r²SCAN", "before_relaxation": {"source": "a guess, made by putting other elements into another crystal's structure, and relaxing or resizing it with learned potentials", "space_group": "P4/mmm", "cell": {"a": 3.889, "c": 8.715}, "sites": [["Zr", "1a", 0, 0, 0], ["Ta", "1d", 0.5, 0.5, 0.5], ["Al", "1b", 0, 0, 0.5], ["Al", "1c", 0.5, 0.5, 0], ["Al", "4i", 0, 0.5, 0.2578]]}}, "notes_on_the_results": {"notes": ["The relaxed crystal is itself among the listed phases, one built by analogy with a form of TiTaAl₆.", "No lower state came from starting with parallel or opposed spins."]}, "run_times": {"relaxation_and_ground_state": ["The learned potential PET-MAD, first guess at the structure, which DFT may not use (8 atoms): 15 s on 4 vCPUs (Intel Xeon).", "r²SCAN single point, 8 runs: from 5 s (8 atoms, 256 k-points, light settings) to 15 s (16 atoms, 128 k-points, spin-polarised, light settings) on 4 vCPUs (AMD EPYC), summing to 76 s.", "r²SCAN single point (16 atoms, 128 k-points, spin-polarised, light settings): 8 s on 16 vCPUs (AMD EPYC).", "r²SCAN relaxation (8 atoms, 294 k-points, 6 steps): 15 s on 4 vCPUs (AMD EPYC).", "r²SCAN single point with band energies (8 atoms, 300 k-points, bands at 164 k-points): 9 s on 4 vCPUs (AMD EPYC).", "r²SCAN single point with density of states (8 atoms, 128 k-points, 1,024-point k-mesh for the density of states): 12 s on 4 vCPUs (AMD EPYC).", "r²SCAN+SOC single point with density of states (8 atoms, 128 k-points, 1,024-point k-mesh for the density of states): 10 s on 16 vCPUs (AMD EPYC).", "Together these used 13 vCPU-minutes."]}}